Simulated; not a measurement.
{"material": "amorphous Ti₂₉Te₇₁ oxide", "nominal_atomic_percent": {"O": 66.67, "Te": 23.67, "Ti": 9.67}, "how_its_cells_were_made": "The learned potential PET-MAD-S 1.6 cooled 6 melts of about 102 atoms (starting temperature 3000 to 3500 K) at 67 to 78 K/ps, with its pressure corrected to DFT's, to 45% of their starting temperature, and then to 300 K in a few ps. VASP, in r²SCAN+rVV10 without spin, then relaxed each glass's atoms and volume at 0 K. Springs kept the hot anions from pairing. So fast a quench leaves more disorder than a real glass has, and the composition may really crystallise or unmix.", "cell": "Number 5 of 6. One cell's values scatter about the glass's.", "atoms_in_the_cell": {"O": 68, "Te": 24, "Ti": 10}, "structure": {"method": "A learned potential's quench, last relaxed in r²SCAN+rVV10 by our DFT code.", "cubic_cell_side_angstrom": 11.401, "positions_angstrom": {"O": [[9.07, 7.98, 7.73], [2.27, 9.43, 4.16], [1.63, 3.51, 11.11], [2.6, 7.48, 8.0], [6.52, 0.15, 5.08], [4.35, 7.68, 10.31], [6.29, 3.91, 2.04], [10.83, 10.15, 8.89], [10.74, 1.2, 4.42], [5.23, 2.89, 4.33], [6.58, 9.63, 6.87], [9.72, 8.19, 10.44], [3.53, 5.16, 4.47], [10.05, 2.74, 6.83], [3.66, 5.1, 11.08], [1.05, 1.9, 1.78], [2.26, 4.45, 8.58], [5.93, 6.4, 8.23], [7.97, 10.54, 8.98], [8.75, 4.13, 10.29], [1.26, 2.57, 6.85], [3.69, 1.52, 1.0], [3.07, 0.78, 7.88], [7.17, 6.93, 6.02], [1.97, 9.71, 6.69], [9.15, 9.11, 1.55], [2.92, 11.03, 10.26], [2.99, 0.47, 3.33], [6.43, 8.6, 0.61], [4.86, 6.26, 2.24], [5.0, 8.97, 3.31], [2.49, 7.42, 2.66], [11.36, 10.24, 3.19], [2.07, 2.82, 4.29], [1.78, 6.47, 10.29], [0.15, 7.53, 3.81], [5.32, 10.21, 10.15], [0.44, 4.96, 4.66], [6.33, 4.25, 6.71], [8.0, 2.42, 5.05], [5.96, 1.36, 11.12], [9.74, 1.25, 8.84], [0.41, 11.32, 11.28], [8.49, 2.24, 2.47], [4.14, 10.98, 5.48], [6.07, 0.72, 2.4], [2.2, 9.75, 1.28], [8.98, 10.34, 6.35], [0.18, 8.07, 1.09], [0.91, 1.84, 9.18], [3.8, 3.2, 6.75], [6.11, 3.86, 9.63], [10.55, 2.51, 11.29], [8.61, 11.21, 3.38], [0.06, 7.08, 6.66], [5.63, 0.42, 8.08], [10.15, 5.88, 8.87], [7.59, 7.26, 2.72], [9.27, 5.15, 5.48], [7.21, 9.12, 4.51], [11.1, 5.29, 0.02], [4.44, 8.37, 5.99], [3.86, 2.48, 9.72], [9.23, 7.58, 4.87], [7.13, 6.34, 10.6], [3.51, 3.76, 2.19], [6.24, 5.44, 4.39], [8.75, 4.92, 3.06]], "Te": [[3.37, 6.01, 9.21], [11.31, 1.34, 7.52], [8.1, 3.86, 1.63], [5.02, 0.18, 0.89], [1.81, 5.24, 0.43], [1.57, 9.86, 10.93], [5.49, 2.6, 6.15], [9.83, 7.47, 0.77], [5.56, 6.02, 6.34], [10.71, 7.68, 8.56], [10.39, 0.38, 2.79], [7.4, 5.23, 9.13], [2.51, 8.01, 6.16], [9.58, 11.05, 9.9], [4.95, 3.16, 11.06], [2.09, 4.29, 5.44], [7.42, 11.35, 7.26], [7.38, 9.11, 2.46], [4.1, 10.73, 8.56], [10.58, 4.21, 9.9], [6.11, 8.35, 10.15], [9.73, 3.22, 4.97], [4.13, 7.95, 1.91], [2.32, 11.14, 5.0]], "Ti": [[0.74, 1.85, 11.32], [8.32, 8.7, 6.12], [7.93, 6.18, 4.28], [10.8, 6.48, 5.13], [4.8, 4.62, 3.17], [2.61, 2.63, 8.32], [5.48, 9.71, 5.13], [1.04, 8.7, 2.79], [2.63, 2.13, 2.62], [7.3, 1.1, 3.72]]}}, "density": {"method": "The volume that VASP's r²SCAN+rVV10 gave after the learned potential's quench.", "known_error": "It was 4% from the measured density (root mean square) in 45 oxide glasses and dense films.", "g_per_cm3": 5.19}, "thermal_conductivity": {"method": "Calculated by the harmonic theory of Allen and Feldman, in r²SCAN+rVV10 without spin, by our plane-wave PAW DFT code. That relaxed the cell's atoms again at its volume, to 0.003 eV/Å, and found its force constants by perturbation theory, at 500 eV and Γ. They were interpolated to 4×4×4 wavevectors, with the long-ranged forces of the Born charges. A mode's diffusivity sums its couplings to the others by the heat flux, and we gave that sum's delta function a Gaussian's standard deviation of 0.99 meV, which is four spacings of the lower half of the modes. The modes have Bose–Einstein statistics, and the structure is frozen at every temperature. Anharmonicity, the long free paths of sound waves, any electrons' heat and a film's interfaces are left out.", "known_error": "It usually reads low, and it failed its check on films. For about 55 bulk oxide glasses at room temperature, it gave a median 0.8 of the measured value, and 0.65 to 1.1 for eight in ten. About a quarter of those were measured as diffusivities, which we multiplied by our own heat capacities. For 19 oxide and nitride films the median was 0.8 too, but that range was 0.5 to 1.6, and it predicted the changes between one laboratory's films no better than assuming none. In–Zn and In–Ga–Zn oxides read 0.45 to 0.75, and no oxide of Hf or Zr could be checked. Other temperatures are nearly unchecked, and the cold values can be much lower still, as Si₃N₄'s was at 100 K.", "at_300_k_w_per_m_k": 0.7, "along_x_y_and_z_at_300_k_w_per_m_k": [0.668, 0.747, 0.685], "by_temperature_w_per_m_k": {"100 K": 0.377, "150 K": 0.503, "200 K": 0.592, "250 K": 0.655, "300 K": 0.7, "400 K": 0.757, "500 K": 0.789, "600 K": 0.808}}, "dielectric_response": {"method": "Perturbation theory in r²SCAN+rVV10 by our DFT code, on a shifted 2×2×2 mesh, with the ions' part from the harmonic modes at Γ. One soft mode can dominate that part in a cell.", "known_error": "These weren't themselves checked against measurements. In 356 oxide cells both constants were a median 2% above those of a method in VASP, whose static constant erred by about 25% against measured oxides. That one was 1.6 to 1.8 times too high for five of nine films with much La or Zr, and only 0.4 to 0.6 of the four highest measured constants, those of Nb₂O₅, SrTa₂O₆, LaLuO₃ and a bismuth borate.", "electronic_dielectric_constant": 4.97, "static_dielectric_constant": 27.1, "mean_born_charges_e": {"O": -2.42, "Te": 4.57, "Ti": 5.5}}, "run_times": ["r²SCAN+rVV10 relaxation, perturbation theory with a field and Allen–Feldman sums in our DFT code (102 atoms): 759 s on 16 vCPUs (AMD EPYC)."]}